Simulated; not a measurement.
{"material": "amorphous Hf₀.₈Er₀.₂O₁.₉ on GaN", "family": "amorphous insulators on GaN and silicon carbide", "design": {"channel": "GaN", "host": "Hf", "guest": "Er", "share": 0.2, "nitrogen": 0}, "what": "one cell of amorphous Hf₀.₈Er₀.₂O₁.₉", "formula": "Er6Hf24O57", "method": "Quenched from the melt with the learned potential PET-MAD, which also gave the vibrations, and relaxed with its cell in r²SCAN (our DFT code). The gap with vibrations is from one snapshot, so its difference from the gap at rest is noisy. A gap is at Γ. It passes over one filled level for every 20 anions, and up to as many empty ones that are spread over fewer than ten atoms. The optical permittivity is from r²SCAN in VASP.", "check_against_measurements": {"summary": "Barriers for holes were compared with 18 photoemission values from three groups, mostly of simple oxides on GaN. A change of insulator within one group's values was 0.63 eV off, against 1.03 eV for predicting no change, but among the metal oxides alone it was hardly better than predicting no change. Barriers for electrons failed the same check (1.6 eV off, no better than no change), and oxynitrides, the interface's own dipole and the other properties are unchecked.", "properties": {"barrier for holes": {"bar": "missed, with an error in a change of 0.63 eV, where 0.5 was allowed and predicting no change gives 1.03", "least_change_taken_as_resolved": "0.65 eV"}}, "failed": {"barrier for electrons": "an error in a change of 1.63 eV, against a bar of 0.50 and 1.60 for predicting no change"}}, "known_limit": "Against 12 measured cases on GaN and SiC, ten of this method's conduction edges were within about 0.8 eV, as often high as low. MgO's was about 3 eV too low, and that of an oxide of Al and Ti 1.5 eV too high. So a change in the barrier for electrons between insulators was no better than predicting none. Where our DFT code holds a lanthanide's 4f shell in the core, it uses pslibrary's PAW files with an added f projector. That projector was set by agreement with VASP, so a repeat in VASP isn't wholly independent.", "caveats": ["The learned potential treated Er as Y. DFT has Er with its 4f shell in the core, so the edges leave out any 4f levels.", "By our own rule, a cell is partly crystallised if its cations' strongest Bragg peak is over half a perfect crystal's. Glassy ones have 0.15 to 0.4 of it, and some lie between.", "The hybrid's gaps of these glasses can miss those of real films by about 2 eV either way. Silica's is 9.9 eV against a measured 8.9 (Afanas'ev and Stesmans, 2000), and MgO's barriers on GaN are 2.3 eV for holes and 0.1 for electrons, against a measured 1.2 and 2.8 (Supardan and colleagues, 2019)."], "quench_ps": 13.8, "partly_crystallised": false, "density_g_cm3": 8.974, "optical_permittivity_zz": 4.088, "gap_ev": {"r2scan": 4.665, "hse06": 5.736, "dielectric_dependent_pbe0": 6.441, "dielectric_dependent_pbe0_with_vibrations": 6.259}, "cations": {"Er": {"anions_around": 7.0, "median_bond_angstrom": 2.296}, "Hf": {"anions_around": 6.167, "median_bond_angstrom": 2.088}}, "largest_force_left_ev_angstrom": 0.04, "structure_from_learned_potential": {"lattice_angstrom": [[10.493, 0.0, 0.0], [0.0, 10.493, 0.0], [0.0, 0.0, 10.493]], "sites_fractional": [["O", 0.6107, 0.9319, 0.3161], ["O", 0.7705, 0.2997, 0.0618], ["O", 0.3704, 0.062, 0.3745], ["Hf", 0.4323, 0.7019, 0.6328], ["O", 0.9099, 0.2722, 0.7879], ["Hf", 0.8952, 0.7448, 0.3145], ["O", 0.3628, 0.9862, 0.898], ["O", 0.958, 0.5799, 0.1869], ["O", 0.2377, 0.1237, 0.1186], ["Hf", 0.1198, 0.5867, 0.5481], ["O", 0.4945, 0.5351, 0.5906], ["O", 0.0053, 0.0144, 0.5783], ["O", 0.6052, 0.5732, 0.0482], ["Hf", 0.1451, 0.8901, 0.499], ["O", 0.7514, 0.1036, 0.4896], ["Hf", 0.865, 0.1649, 0.9601], ["O", 0.4695, 0.9713, 0.1439], ["O", 0.286, 0.9547, 0.6206], ["Hf", 0.4253, 0.1583, 0.1925], ["Hf", 0.9738, 0.4499, 0.8463], ["O", 0.2818, 0.7498, 0.461], ["O", 0.1562, 0.3554, 0.801], ["O", 0.1694, 0.4748, 0.4017], ["O", 0.995, 0.5095, 0.6618], ["O", 0.6903, 0.356, 0.5743], ["Hf", 0.271, 0.5509, 0.865], ["O", 0.3323, 0.7369, 0.8263], ["Er", 0.5604, 0.0471, 0.8496], ["O", 0.5076, 0.4994, 0.3251], ["O", 0.0309, 0.7332, 0.4503], ["O", 0.852, 0.9273, 0.3613], ["Hf", 0.0832, 0.2159, 0.6793], ["O", 0.8572, 0.7887, 0.883], ["Hf", 0.9021, 0.3925, 0.1702], ["O", 0.5864, 0.8298, 0.9758], ["O", 0.8205, 0.0503, 0.7848], ["O", 0.5859, 0.2193, 0.2715], ["O", 0.7088, 0.0587, 0.014], ["Hf", 0.401, 0.1148, 0.5702], ["O", 0.31, 0.5938, 0.0509], ["O", 0.972, 0.257, 0.2905], ["Hf", 0.7731, 0.2064, 0.6549], ["Hf", 0.4185, 0.8725, 0.3309], ["Hf", 0.6795, 0.9141, 0.4935], ["O", 0.7665, 0.7536, 0.1444], ["O", 0.0894, 0.5916, 0.9162], ["O", 0.0906, 0.8092, 0.6831], ["Er", 0.5948, 0.3757, 0.9814], ["Hf", 0.9281, 0.1001, 0.4111], ["O", 0.6385, 0.4941, 0.8099], ["Hf", 0.6798, 0.6669, 0.8891], ["Hf", 0.97, 0.7048, 0.0215], ["Er", 0.3196, 0.5475, 0.2559], ["O", 0.572, 0.0325, 0.6297], ["O", 0.1268, 0.083, 0.81], ["Hf", 0.2195, 0.9062, 0.8053], ["O", 0.8494, 0.5571, 0.9475], ["Er", 0.1795, 0.2677, 0.3508], ["Hf", 0.5219, 0.3803, 0.6938], ["O", 0.7439, 0.4462, 0.278], ["Hf", 0.662, 0.9195, 0.1281], ["Er", 0.3818, 0.7979, 0.0359], ["Hf", 0.6402, 0.6129, 0.2368], ["Hf", 0.6065, 0.3548, 0.3949], ["O", 0.4038, 0.1943, 0.7438], ["O", 0.9432, 0.2441, 0.5486], ["O", 0.5785, 0.7398, 0.7453], ["Hf", 0.9136, 0.8914, 0.7277], ["O", 0.4667, 0.2862, 0.5153], ["Hf", 0.1213, 0.9705, 0.1433], ["O", 0.1309, 0.8524, 0.9715], ["O", 0.1, 0.018, 0.3463], ["O", 0.2146, 0.2057, 0.546], ["O", 0.5074, 0.8219, 0.5006], ["Er", 0.282, 0.2117, 0.9177], ["O", 0.9718, 0.0644, 0.0676], ["O", 0.3288, 0.3336, 0.2319], ["O", 0.0015, 0.3366, 0.0129], ["O", 0.476, 0.7199, 0.2242], ["O", 0.4043, 0.4135, 0.8608], ["O", 0.7268, 0.698, 0.386], ["O", 0.0006, 0.8206, 0.1732], ["O", 0.8, 0.8242, 0.6087], ["O", 0.2636, 0.5792, 0.6675], ["O", 0.4708, 0.2059, 0.013], ["O", 0.6455, 0.2431, 0.8024], ["O", 0.2625, 0.8504, 0.2115]]}, "structure_after_r2scan": {"lattice_angstrom": [[10.95, 0.129, -0.052], [0.129, 10.31, 0.177], [-0.052, 0.177, 10.166]], "sites_fractional": [["O", 0.5893, 0.9536, 0.3358], ["O", 0.7898, 0.3062, 0.0539], ["O", 0.3604, 0.0676, 0.3696], ["Hf", 0.4244, 0.6948, 0.6442], ["O", 0.9193, 0.2796, 0.8036], ["Hf", 0.888, 0.7537, 0.3157], ["O", 0.3535, 0.9853, 0.9007], ["O", 0.9498, 0.5927, 0.2097], ["O", 0.2364, 0.1318, 0.1221], ["Hf", 0.1347, 0.5756, 0.5277], ["O", 0.489, 0.5293, 0.5934], ["O", 0.9733, 0.9737, 0.541], ["O", 0.6077, 0.5654, 0.0563], ["Hf", 0.1368, 0.8847, 0.4921], ["O", 0.7456, 0.102, 0.4989], ["Hf", 0.8504, 0.1503, 0.9577], ["O", 0.4725, 0.9699, 0.1415], ["O", 0.2737, 0.9546, 0.6074], ["Hf", 0.4301, 0.1594, 0.1949], ["Hf", 0.992, 0.445, 0.8812], ["O", 0.2663, 0.7417, 0.4435], ["O", 0.1724, 0.3705, 0.8334], ["O", 0.1786, 0.4672, 0.3805], ["O", 0.0361, 0.462, 0.646], ["O", 0.6952, 0.3596, 0.577], ["Hf", 0.2694, 0.5472, 0.8716], ["O", 0.3233, 0.7419, 0.8263], ["Er", 0.5471, 0.047, 0.8657], ["O", 0.516, 0.4902, 0.3284], ["O", 0.0225, 0.7239, 0.4538], ["O", 0.8265, 0.9503, 0.2964], ["Hf", 0.0901, 0.264, 0.6681], ["O", 0.8508, 0.7757, 0.8761], ["Hf", 0.8998, 0.4071, 0.1754], ["O", 0.5924, 0.8347, 0.9797], ["O", 0.8397, 0.0446, 0.7808], ["O", 0.5908, 0.2316, 0.2401], ["O", 0.7048, 0.0551, 0.0236], ["Hf", 0.3843, 0.1223, 0.5727], ["O", 0.3153, 0.5965, 0.0559], ["O", 0.9667, 0.2627, 0.297], ["Hf", 0.7894, 0.2122, 0.6583], ["Hf", 0.4084, 0.8732, 0.3265], ["Hf", 0.6475, 0.9124, 0.5178], ["O", 0.768, 0.749, 0.1381], ["O", 0.0882, 0.6084, 0.9139], ["O", 0.0899, 0.8137, 0.6845], ["Er", 0.6022, 0.3636, 0.9963], ["Hf", 0.9117, 0.0925, 0.3938], ["O", 0.6521, 0.4822, 0.8214], ["Hf", 0.6831, 0.6619, 0.8982], ["Hf", 0.9676, 0.712, 0.0245], ["Er", 0.3324, 0.5382, 0.2592], ["O", 0.5421, 0.015, 0.6427], ["O", 0.1465, 0.1086, 0.7876], ["Hf", 0.2111, 0.9155, 0.801], ["O", 0.861, 0.5475, 0.974], ["Er", 0.1742, 0.2504, 0.3154], ["Hf", 0.5314, 0.3762, 0.7023], ["O", 0.7466, 0.4465, 0.2902], ["Hf", 0.6652, 0.9197, 0.1541], ["Er", 0.4, 0.7957, 0.0281], ["Hf", 0.6405, 0.6119, 0.247], ["Hf", 0.6151, 0.3402, 0.3937], ["O", 0.4081, 0.2054, 0.7455], ["O", 0.9484, 0.2208, 0.5548], ["O", 0.5673, 0.7255, 0.7564], ["Hf", 0.9112, 0.8792, 0.7158], ["O", 0.4827, 0.2732, 0.5127], ["Hf", 0.123, 0.9709, 0.1322], ["O", 0.101, 0.8706, 0.9547], ["O", 0.095, 0.025, 0.3368], ["O", 0.2134, 0.2239, 0.5323], ["O", 0.4902, 0.8089, 0.5013], ["Er", 0.2856, 0.2083, 0.9175], ["O", 0.9786, 0.0833, 0.0663], ["O", 0.3364, 0.3315, 0.2265], ["O", 0.0385, 0.3692, 0.0529], ["O", 0.4818, 0.7217, 0.2285], ["O", 0.4194, 0.4289, 0.8629], ["O", 0.7192, 0.7185, 0.3838], ["O", 0.0061, 0.8255, 0.1785], ["O", 0.7843, 0.8185, 0.6096], ["O", 0.2638, 0.5774, 0.6652], ["O", 0.4704, 0.2011, 0.0046], ["O", 0.6564, 0.2257, 0.8097], ["O", 0.2693, 0.8547, 0.1887]]}, "run_times": ["r²SCAN and HSE06 on the channel's crystal in our DFT code (4 atoms): 11 s on 16 vCPUs (Intel Xeon).", "melt, quench and vibrations of the glass with PET-MAD, 6 runs (87 atoms): 873 to 2,507 s each on 4 vCPUs (AMD EPYC, Intel Xeon).", "r²SCAN relaxation of the glass in our DFT code, 6 runs (87 atoms): 126 to 917 s each on 16 vCPUs (AMD EPYC, Intel Xeon).", "levels of the glass in our DFT code, once with HSE06 and twice with dielectric-dependent PBE0, 6 runs (87 atoms): 383 to 683 s each on 16 vCPUs (Intel Xeon).", "melt and quench of the insulator on the channel with PET-MAD, 10 runs (293 atoms): 620 to 1,708 s each on 16 vCPUs (AMD EPYC, Intel Xeon).", "r²SCAN relaxation of the stack in our DFT code, 10 runs (383 atoms): 606 to 1,293 s each on 16 vCPUs (Intel Xeon)."]}